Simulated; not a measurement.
{"formula": "Li2MgPdF6", "space_group": "P1", "property": "effective masses", "method": {"name": "r²SCAN without spin–orbit coupling or phonons, as the bare bands' conductivity masses, averaged over each edge's carriers at 300 K", "program": "The DFT code and BoltzTraP2 26.3.1"}, "notes": ["A carrier's mass is the harmonic mean over directions.", "The distance to the next band is the least at one k-point, among the states within 0.1 eV of the edge.", "Values are capped at 50 mₑ. A heavier mass is only rough, and the interpolation's noise can make it far too light.", "Coordinates of k are in the reciprocal axes of the conventional cell.", "The remaining notes are on the crystal's structure and ground state.", "In our tests on compounds of Rh, Ir, Pd, Pt or Au with oxygen or a halogen, the gap in r²SCAN was typically 30 to 50% narrower than HSE06's, which may itself be too wide."], "caution": "Some of these results are doubtful; see the notes after them.", "structure": {"cell": {"a": 4.878, "b": 5.212, "c": 5.438, "alpha": 111.41, "beta": 116.41, "gamma": 90.06}, "sites": [["Li", "1a", 0, 0, 0], ["Li", "1a", 0.4566, 0.5052, 0.011], ["Mg", "1a", 0.25, 0.8752, 0.5384], ["Pd", "1a", 0.7501, 0.3693, 0.5451], ["F", "1a", 0.2185, 0.7296, 0.1432], ["F", "1a", 0.2802, 0.1325, 0.9166], ["F", "1a", 0.5158, 0.6267, 0.722], ["F", "1a", 0.6654, 0.1197, 0.7129], ["F", "1a", 0.8437, 0.6271, 0.3881], ["F", "1a", 0.9796, 0.124, 0.3651]], "relaxed_in": "r²SCAN", "starting_structure": "a calculated one from the Alexandria database"}, "values": {"electron_mass_mₑ": 14, "electron_masses_by_direction_mₑ": {"at 2° from b": 5.6, "at 23° from [10−1]": 33, "at 13° from the normal to the bc plane": "over 50"}, "electron_density_of_states_mass_mₑ": 19, "effective_density_of_conduction_states_at_300_K_per_cm3": 2.1e+21, "conduction_bottom_at": "near k = (0.29, 0.5, −0.43)", "distance_to_the_next_conduction_band_eV": 3.7, "hole_mass_mₑ": 14, "hole_masses_by_direction_mₑ": {"at 24° from [101]": 6.1, "at 3° from b": 26, "at 13° from [10−1]": "over 50"}, "hole_density_of_states_mass_mₑ": 17, "effective_density_of_valence_states_at_300_K_per_cm3": 1.7e+21, "valence_top_at": "zone-boundary point k = (0, 0, 0.5)", "distance_to_the_next_valence_band_eV": 0.45}, "ground_state": {"method": "r²SCAN", "program": "dft", "energy_above_hull_meV_per_atom": 71, "magnetic_order": "none"}, "notes_on_the_results": {"notes": ["Electrons, whose edge lies at a point near k = (0.29, 0.5, −0.43): 5.60 mₑ at 2° from b, 32.6 at 23° from [10−1] and 220 at 13° from the normal to the bc plane, with a harmonic mean of 14.0. Their density-of-states mass, with all bands and valleys, is 19.4 mₑ. At the edge's own wavevector, the next band lies 5.43 eV higher. Among the states within 0.1 eV of the edge, that vertical distance falls to about 3.70 eV.", "Holes, whose edge lies at the zone-boundary point k = (0, 0, 0.5): 6.13 mₑ at 24° from [101], 26.2 at 3° from b and 65 at 13° from [10−1], with a harmonic mean of 13.8. Their density-of-states mass, with all bands and valleys, is 16.9 mₑ. At the edge's own wavevector, the next band lies 0.57 eV lower. Among the states within 0.1 eV of the edge, that vertical distance falls to about 0.45 eV.", "The gap of these bands, 1.69 eV, is well under HSE06's with spin–orbit coupling, 3.63, so their edges may be other states than the real ones, or have other shapes."], "on_the_method": {"known_error": "We have no test on bands as narrow as its electrons' and holes', whose masses depend strongly on the functional, and whose real carriers often hop as small polarons."}}, "run_times": {"this_property": ["r²SCAN single point with band energies, 4 runs (10 atoms, 100 k-points): from 6 s (bands at 296 k-points) to 21 s (bands at 320 k-points) on 16 vCPUs, summing to 63 s.", "r²SCAN single point with band energies (10 atoms, 100 k-points, bands at 1 k-point): 18 s on 4 vCPUs (Intel Xeon).", "BoltzTraP2, band interpolation and Boltzmann transport (10 atoms, 2 bands, 509 irreducible k-points): 7 s on 4 vCPUs (Intel Xeon).", "Together these used 18 vCPU-minutes."]}}